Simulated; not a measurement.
{"formula": "Sr8PdGa2", "space_group": "C2/m", "property": "electric field gradients and quadrupole couplings", "method": {"name": "r²SCAN+rVV10", "program": "our DFT code", "known_error": "In our tests on 74 crystals, none a known magnet or with a U, 83 quadrupole couplings lay typically 10% from the measured ones, but small ones can be far off, and in four salts with nearly degenerate d orbitals Fe's Mössbauer splittings were mostly 1.6 to 3 times too large."}, "notes": ["The gradients are for atoms at rest. Vzz is the tensor's principal value of largest size. A coupling is the size of eQVzz/h, for the isotope's tabulated quadrupole moment Q (Stone, IAEA, INDC(NDS)-0833, 2021). A site's number counts its element's sites in the structure's order.", "The gradient at Pd is what is left of large parts that cancel. In our repeats of gradients over 0.3 × 10²¹ V/m² that passed our other checks, our DFT code's and VASP's sizes differed by over a quarter at 3 of 36 sites of Pd and 12 of 55 of Pt.", "The remaining notes are on the crystal's structure and ground state.", "r²SCAN+rVV10 can give a metal moments that are too large, or that the real one lacks, and can choose the wrong order."], "caution": "Some of these results are doubtful; see the notes after them.", "structure": {"cell": {"a": 24.257, "b": 4.363, "c": 8.661, "beta": 90.94}, "sites": [["Sr", "4i", 0.1123, 0, 0.5268], ["Sr", "4i", 0.1251, 0, 0.0088], ["Sr", "4i", 0.2577, 0, 0.2811], ["Sr", "4i", 0.4897, 0, 0.7626], ["Pd", "2a", 0, 0, 0], ["Ga", "4i", 0.3431, 0, 0.715]], "relaxed_in": "r²SCAN+rVV10", "starting_structure": "a calculated one from the Alexandria database"}, "values": {"sites": {"Sr1": {"Vzz_1e21_V_per_m2": 4.73, "asymmetry": 0.42, "isotope": "87Sr", "quadrupole_coupling_size_MHz": 34.9, "highest_NQR_line_MHz": 5.73}, "Sr2": {"Vzz_1e21_V_per_m2": -3.22, "asymmetry": 0.78, "isotope": "87Sr", "quadrupole_coupling_size_MHz": 23.8, "highest_NQR_line_MHz": 3.76}, "Sr3": {"Vzz_1e21_V_per_m2": 3.2, "asymmetry": 0.12, "isotope": "87Sr", "quadrupole_coupling_size_MHz": 23.6, "highest_NQR_line_MHz": 3.93}, "Sr4": {"Vzz_1e21_V_per_m2": 1.75, "asymmetry": 0.95, "isotope": "87Sr", "quadrupole_coupling_size_MHz": 12.9, "highest_NQR_line_MHz": 1.98}, "Pd": {"Vzz_1e21_V_per_m2": -3.99, "asymmetry": 0.49, "isotope": "105Pd", "quadrupole_coupling_size_MHz": 63.7, "highest_NQR_line_MHz": 18.3}, "Ga": {"Vzz_1e21_V_per_m2": 3.01, "asymmetry": 0.49, "Vzz_axis": "along b", "isotope": "69Ga", "quadrupole_coupling_size_MHz": 12.4, "highest_NQR_line_MHz": 6.46}}}, "ground_state": {"method": "r²SCAN+rVV10", "program": "our DFT code", "energy_above_hull_meV_per_atom": 60, "magnetic_order": "ferromagnetic", "kind_of_order_is_decided_in_this_method": false}, "notes_on_the_results": {"notes": ["The run for the nuclei lost most of the crystal's weak moments, so its values aren't those of the magnetic state.", "By Löwdin's projections, Ga's p orbital along the axis of Vzz holds 0.74 electrons, and the two across it 0.91 each on average. These counts move charge from anions to cations, so they compare only between sites with like neighbours, and to about 0.03 electron. In our tests an imbalance of under 0.2 electron followed the gradient poorly.", "At Sr1, Sr2, Sr3, Sr4 and Pd, a coarser mesh of k-points may change the gradient by up to a quarter, or by 0.04 × 10²¹ V/m² where it is small.", "Where the asymmetry is near 1, Vzz's sign and axis say little.", "The remaining notes are on the crystal's structure and ground state.", "The magnetic order is undecided, since a rougher run with opposed spins, which are slight within the atomic spheres, ended near or below parallel spins and wasn't followed up."]}, "run_times": {"this_property": ["Our DFT code, r²SCAN+rVV10 single point with electric field gradients, 2 runs (11 atoms, spin-polarised): 5.5 min (225 k-points) and 6.6 min (450 k-points) on 16 vCPUs (AMD EPYC).", "Our DFT code, r²SCAN+rVV10 single point, 2 runs (11 atoms, 225 k-points, spin-polarised): 4.9 to 6.2 min each on 16 vCPUs (AMD EPYC).", "Together these used 6.2 vCPU-hours."]}}